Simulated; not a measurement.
{"formula": "Yb2Be2NiSi2O10", "space_group": "P2_1/c", "property": "effective masses", "method": {"name": "r²SCAN+U without spin–orbit coupling or phonons, as the bare bands' conductivity masses, averaged over each edge's carriers at 300 K", "program": "The DFT code and BoltzTraP2 26.3.1"}, "notes": ["A carrier's mass is the harmonic mean over directions.", "The distance to the next band is the least at one k-point, among the states within 0.1 eV of the edge.", "A density-of-states mass is that of one band with both spins which would hold as many carriers.", "Spin–orbit coupling on its heavy atoms can change the masses markedly.", "The moments are held in their order, which a real crystal may have lost at 300 K. Another order, even of nearly the same energy, can halve or double a heavy mass.", "Values are capped at 50 mₑ. A heavier mass is only rough, and the interpolation's noise can make it far too light.", "These masses can depend strongly on the U, and with the same U two codes differed by a quarter in one of our tests. Real carriers in such a crystal may hop as small polarons, which are left out.", "Coordinates of k are in the reciprocal axes of the conventional cell.", "The remaining notes are on the crystal's structure and ground state.", "r²SCAN binds trivalent Yb too weakly, by about 0.6 eV for each Yb atom beyond its usual error, and divalent YbCl₂ by 0.4, in our tests against measurement. It also puts Yb's filled 4f levels too high, which narrows the gap of a compound of divalent Yb or closes it.", "Beside the open 4f shell of trivalent Ce, Eu or Yb, the gap in r²SCAN+U usually opens at the 4f levels, and was 4 to 8 times too narrow in our tests on five oxides.", "r²SCAN+U can choose the wrong magnetic order, or give one to a crystal that really has none."], "caution": "Some of these results are doubtful; see the notes after them.", "structure": {"cell": {"a": 4.677, "b": 7.387, "c": 9.866, "beta": 89.9}, "sites": [["Yb", "4e", -0.0005, 0.1062, 0.3271], ["Be", "4e", 0.4589, 0.0863, 0.8363], ["Ni", "2a", 0, 0, 0], ["Si", "4e", 0.5159, 0.2185, 0.577], ["O", "4e", 0.2055, 0.5895, 0.669], ["O", "4e", 0.2424, 0.5796, 0.9741], ["O", "4e", 0.3096, 0.2095, 0.9545], ["O", "4e", 0.3016, 0.6096, 0.3616], ["O", "4e", 0.3023, 0.1542, 0.698]], "relaxed_in": "r²SCAN+U (U = 2.4 eV on Ni)", "starting_structure": "a calculated one from the Materials Project"}, "values": {"electron_mass_mₑ": "over 50", "electron_masses_by_direction_mₑ": {"at 8° from the normal to the ab plane": "over 50", "across that direction": "over 50"}, "electron_density_of_states_mass_mₑ": 22, "effective_density_of_conduction_states_at_300_K_per_cm3": 2.6e+21, "conduction_bottom_at": "Γ", "distance_to_the_next_conduction_band_of_its_spin_eV": 0.0, "distance_to_the_conduction_bottom_of_the_other_spin_eV": 3.43, "hole_mass_mₑ": 9.5, "hole_masses_by_direction_mₑ": {"at 13° from the normal to the ab plane": 6.0, "along b": 9.7, "at 13° from a": 23}, "hole_density_of_states_mass_mₑ": 5.6, "effective_density_of_valence_states_at_300_K_per_cm3": 3.4e+20, "valence_top_at": "zone-boundary point k = (0.5, 0, 0)", "distance_to_the_next_valence_band_of_its_spin_eV": 0.0, "distance_to_the_valence_top_of_the_other_spin_eV": 0.61}, "ground_state": {"method": "r²SCAN+U", "program": "dft", "energy_above_hull_meV_per_atom": 0, "magnetic_order": "ferrimagnetic"}, "notes_on_the_results": {"notes": ["Electrons, whose edge lies at Γ: 150 mₑ at 8° from the normal to the ab plane and 110 across that direction, with a harmonic mean of 120. Their density-of-states mass, that of one band with both spins which would hold as many carriers as all their valleys do, is 21.8 mₑ. At the edge's own wavevector, the next band of its spin lies 0.03 eV higher. Among the states within 0.1 eV of the edge, that vertical distance falls to zero. The other spin's edge lies about 3.43 eV higher.", "The gap of these bands, 0.37 eV, is well under HSE06's, 3.72, but HSE06 can overstate the gaps of such compounds, so either may be the nearer.", "The real crystal may be a metal, without these band edges.", "The remaining notes are on the crystal's structure and ground state.", "The ground state's band edges weren't searched for again with spin–orbit coupling, so its gap with that may be too wide."], "on_the_method": {"known_error": "We have no test on magnets or on bands as narrow as its electrons' and holes', whose masses depend strongly on the functional and the U, and whose real carriers often hop as small polarons."}}, "run_times": {"this_property": ["r²SCAN+U single point with band energies, 9 runs (34 atoms, 120 k-points, spin-polarised): from 10 min to 20 min (both of those: bands at 160 k-points) on 16 vCPUs (AMD EPYC), summing to 2.4 h.", "BoltzTraP2, band interpolation and Boltzmann transport (34 atoms, 6 bands, 521 irreducible k-points): 18 s on 4 vCPUs (AMD EPYC).", "Together these used 38 vCPU-hours."]}}